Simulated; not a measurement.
{"property": "adsorption energy", "adsorbate": "W(NtBu)2(NMe2)2", "adsorbate_name": "bis(tert-butylimido)bis(dimethylamido)tungsten", "adsorbate_formula": "C12H30N4W", "surface": "bare Pt(111)", "series": ["Adsorption of compounds of W on bare Pt(111), changing the ligands", "Adsorption of W(NtBu)2(NMe2)2 on the close-packed faces of bare metals, changing the metal"], "definition": "The energy of the slab with one adsorbate, less those of the relaxed clean slab and the free adsorbate, so that a negative one means binding. It has no zero-point, thermal or spin–orbit term.", "method": "Plane-wave PAW DFT, with a dipole correction and Gaussian smearing of 0.2 eV, extrapolated to none. r²SCAN+rVV10 relaxed the slabs at a cutoff of 570 eV with a shifted 2×2 mesh, and their energies are single points with a shifted 3×3 mesh. rev-vdW-DF2 and vdW-DF2 each relaxed the lowest structure and its references again, with no search of its own (so a looser form may be lower in it) and with the slab scaled to its own lattice, at 510 eV (570 for vdW-DF2). The free adsorbate is in a box, at Γ with 0.01 eV of smearing, relaxed from a conformer that the learned potential OrbMol chose. The DFT code's cutoffs are the middle of a smooth edge, and its single points have its search for lower electronic states. The slab's runs have no spin, and that with the adsorbate was tested for a magnetic state.", "slab": "The slab was cut from the bulk crystal, with 4 atomic layers. The lowest 2 are held at the bulk's places. Its pattern was then repeated in a wider cell. Its cell has 100 Pt, and one adsorbate on one side, which is 0.60 per nm².", "search": "The learned potential PET-MAD with D3 and another learned potential proposed poses from 240 starts and 48 further moves. DFT took a few steps in 10 trials, and went on to relax 2. The search was for the whole molecule, and didn't look for its reactions, whose products may lie much lower. Starts were put in contact, so a barrier may lie between the gas and a structure here.", "known_errors": "Against 16 measured energies of NH₃ and small organic molecules on Cu, Ag, Au and Pt, r²SCAN+rVV10 failed our check. It missed them by 0.22 eV on average (31% of their mean), always binding too strongly, and changes between like cases by 0.22 eV (42%). The other methods' errors in the energies were 11% in rev-vdW-DF2, 34% in vdW-DF2 and 55% in RPBE (4 cases). None of those adsorbates had W. Against the RPA on its own structures, on Cu, Ru, Mo and TiN, r²SCAN+rVV10 bound molecules more strongly by 0.42 eV on average (44%, in 38 cases), and atoms and radicals by 0.45 eV (12%, in 17). rev-vdW-DF2 did so by 21% and 13%. In 70 random cases, two searches that were at least as thorough as this one differed by over 0.05 eV in five (by up to 1.2 eV, or about 50%), and in a sixth only one of them found a minimum with the molecule whole. So a lower structure is missed in a few per cent or more. In 25 cases, 1.3 to 2 times the area moved the energy by 0.02 eV on average (1%), and 0.19 at most. On ten metallic faces two more held layers moved CO's and O's energies by 0.06 eV on average (2%), and by 0.13 at most.", "notes": ["The energies here count from the unsheared slab, with the crystal's own stacking."], "adsorption_energy_eV": {"r²SCAN+rVV10": -4.0, "rev-vdW-DF2": -3.18, "vdW-DF2": -1.92}, "agreement": "The 3 functionals agree on the sign. They span 2.08 eV, or 52% of r²SCAN+rVV10's value.", "log10_of_the_desorption_rate_per_s": {"about": "Only an estimate, which takes the binding energy for the barrier. Its prefactor of 1e16 per second is assumed, and could be off by two or three powers of ten. Each 0.1 eV of error in the energy is about another, and r²SCAN+rVV10 mostly binds too strongly, so the true rate is probably higher, and may lie outside the range. A reaction may come first.", "150 °C": {"r²SCAN+rVV10": -32, "range_over_the_functionals": [-32, -7]}, "300 °C": {"r²SCAN+rVV10": -19, "range_over_the_functionals": [-19, -1]}}, "in_r²SCAN+rVV10": {"geometry": {"about": "A bond here is a distance within 0.4 Å of the sum of two covalent radii, or 0.3 Å with H.", "binding": "Its W is bonded to 1 Pt of the surface; 3 of its N are each bonded to 1 Pt of the surface.", "bonds_to_the_surface": {"adsorbate W (which had bonds to 4 N) to surface Pt": {"ang": [2.6], "bond_index_ICOBI": [0.57]}, "adsorbate N (which had bonds to 2 C and 1 W) to surface Pt": {"ang": [2.09, 2.09], "bond_index_ICOBI": [0.47, 0.47]}, "adsorbate N (which had bonds to 1 C and 1 W) to surface Pt": {"ang": [2.14], "bond_index_ICOBI": [0.39]}}, "height_of_its_lowest_N_over_the_outermost_Pt_ang": 2.21, "its_most_changed_bonds_free_and_adsorbed_ang": {"W–N": [[1.965, 2.214], [1.965, 2.209], [1.766, 1.842], [1.766, 1.761]], "C–N": [[1.436, 1.489], [1.45, 1.475], [1.45, 1.475], [1.45, 1.474]], "C–H": [[1.098, 1.085], [1.091, 1.1], [1.088, 1.097], [1.088, 1.096]]}, "largest_move_in_the_slab_but_for_H_ang": {"Pt": 0.37}, "shortest_distance_to_its_periodic_images_ang": 6.07}, "parts_of_the_energy_eV": {"straining_the_slab": 0.59, "straining_the_adsorbate": 3.37, "between_its_periodic_images_without_the_slab": -0.01, "joining_the_two_in_those_shapes": -7.95}, "rVV10's_term_within_the_whole_eV": -1.67, "bader_charges_e": {"net_on_the_adsorbate's_atoms": 0.52, "at_its_closest_bonds_before_and_after": {"adsorbate W (which had bonds to 4 N)": [2.5, 2.32], "adsorbate N (which had bonds to 2 C and 1 W)": [-1.22, -1.05], "adsorbate N (which had bonds to 1 C and 1 W)": [-1.24, -1.03], "surface Pt": [-0.05, -0.32]}}, "dipole_of_the_free_adsorbate_debye": 0.48, "work_function_clean_and_covered_eV": [5.82, 4.01], "d_band_centre_of_the_clean_site_from_the_fermi_level_eV": {"Pt": -2.37}, "other_relaxed_structures": [{"binding": "3 of its N are each bonded to 1 Pt of the surface.", "closest_bonds": ["adsorbate N (which had bonds to 2 C and 1 W) to surface Pt, 2.10 Å", "adsorbate N (which had bonds to 2 C and 1 W) to surface Pt, 2.10 Å"], "energy_from_the_same_zero_eV": -3.74}], "structure": {"about": "In Å, from the slab's nearest atom, with z along the outward normal.", "cell_ang": [[13.878, 0.0, 0.0], [-6.939, 12.019, 0.0], [0.0, 0.0, 31.0]], "adsorbate": ["W -0.09 2.39 2.24", "C 3.64 0.99 3.13", "C 2.92 2.34 3.16", "C 3.94 3.42 2.82", "C 2.41 2.58 4.58", "N 1.75 2.37 2.23", "H 3.80 0.64 2.10", "H 3.10 0.22 3.69", "H 4.63 1.11 3.59", "H 3.51 4.41 2.67", "H 4.67 3.48 3.64", "H 4.51 3.16 1.91", "H 1.65 1.85 4.85", "H 1.98 3.58 4.68", "H 3.25 2.49 5.27", "C -0.93 3.62 5.98", "C -1.39 2.40 5.16", "C -1.02 1.14 5.96", "C -2.91 2.45 4.95", "N -0.74 2.39 3.88", "H 0.15 3.60 6.12", "H -1.19 4.56 5.49", "H -1.41 3.61 6.96", "H -1.36 0.24 5.47", "H 0.06 1.07 6.10", "H -1.48 1.19 6.95", "H -3.19 3.35 4.40", "H -3.42 2.46 5.91", "H -3.25 1.59 4.38", "C -1.53 5.10 2.54", "N -0.23 4.59 2.06", "C 0.79 5.38 2.77", "H -1.65 6.16 2.28", "H -2.36 4.53 2.11", "H -1.57 5.00 3.63", "H 1.78 5.10 2.42", "H 0.71 5.18 3.85", "H 0.64 6.44 2.59", "C 0.72 -0.61 2.77", "N -0.29 0.20 2.06", "C -1.60 -0.28 2.53", "H 1.70 -0.41 2.36", "H 0.50 -1.67 2.64", "H 0.69 -0.36 3.84", "H -2.42 0.32 2.10", "H -1.64 -0.17 3.62", "H -1.75 -1.33 2.27"], "nearest_atoms_of_the_slab": ["Pt 0.00 0.00 0.00", "Pt 0.04 4.79 0.00", "Pt 1.67 2.38 0.09", "Pt 4.36 2.39 -0.23", "Pt -2.78 4.81 -0.23", "Pt -2.77 0.00 -0.24", "Pt 2.90 -0.06 -0.19", "Pt -1.39 2.41 -0.02", "Pt -1.34 7.22 -0.20", "Pt -1.34 -2.43 -0.20", "Pt 2.90 4.85 -0.20", "Pt 5.65 4.83 -0.20", "Pt 1.45 7.21 -0.18", "Pt 5.65 -0.03 -0.18", "Pt 1.45 -2.41 -0.18", "Pt 7.04 2.40 -0.19", "Pt -4.12 2.41 -0.16", "Pt -4.11 -2.42 -0.19", "Pt -4.11 7.21 -0.19", "Pt -5.50 -0.02 -0.18", "Pt 4.24 -2.43 -0.18", "Pt -5.50 4.82 -0.17"]}}, "as_the_other_functionals_relaxed_it": {"rev-vdW-DF2": {"lattice_longer_by_percent": 0.7, "bond_from_its_W_to_Pt_ang": 2.62}, "vdW-DF2": {"lattice_longer_by_percent": 4.9, "bond_from_its_W_to_Pt_ang": 2.7}}, "orbital_levels_from_the_vacuum_eV": {"about": "An empty level within 1.2 eV of the vacuum is left out.", "r²SCAN+rVV10": {"free_adsorbate": {"highest_filled": -4.67}}}, "runs_below": "They are those on the slab with its adsorbate, and any that ran out of memory. The references' had like inputs, and are left out with their warnings. The first steps were stopped after six on purpose, which the DFT code can call a failure.", "run_times": ["relaxations with a learned potential, and not DFT (147 atoms): 59 s on one shared H100.", "search for poses with the learned potential PET-MAD-S 1.6.0 and D3 (147 atoms): 2,645 s on 16 vCPUs (AMD EPYC).", "run in the DFT code that needed more memory, 5 runs: 186 to 478 s each on 8 vCPUs (AMD EPYC, Intel Xeon).", "r²SCAN+rVV10 first steps from several poses in the DFT code, 3 runs (147 atoms): 1,456 to 2,741 s each on 16 vCPUs (AMD EPYC, Intel Xeon).", "r²SCAN+rVV10 relaxation, 2 runs (147 atoms): 1,318 to 5,148 s each on 16 vCPUs (AMD EPYC, Intel Xeon).", "r²SCAN+rVV10 single point (147 atoms): 2,227 s on 60 vCPUs (AMD EPYC).", "r²SCAN+rVV10 single point (147 atoms): 340 s on 32 vCPUs (AMD EPYC).", "rev-vdW-DF2 relaxation (147 atoms): 1,071 s on 8 vCPUs (Intel Xeon).", "rev-vdW-DF2 single point (147 atoms): 126 s on 32 vCPUs (Intel Xeon).", "vdW-DF2 relaxation (147 atoms): 1,025 s on 16 vCPUs (Intel Xeon).", "vdW-DF2 single point (147 atoms): 188 s on 32 vCPUs (Intel Xeon)."]}